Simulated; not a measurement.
{"formula": "LaYSe3", "space_group": "Pnma", "property": "refractive index and optical absorption", "method": {"name": "r²SCAN+rVV10 by independent particles, moved to HSE06's gap, without excitons, local fields, phonons or spin–orbit coupling", "program": "dft", "known_error": "In our tests on 54 crystals with direct gaps over 1.2 eV, it missed the refractive index measured below the gap by 3% on average, while Abbe numbers were about a quarter too high, and absorption near the edge was often only half the measured."}, "notes": ["r²SCAN+rVV10 misplaces the f levels of La, so the transitions from or to them are unreliable.", "The onsets share the error of HSE06's gap. In our tests on 150 semiconductors to which it gave 1 to 4 eV, HSE06 missed the measured gap by 0.3 eV on average, and was up to about 1 eV too narrow in ionic ones."], "caution": "Some of these results are doubtful; see the notes after them.", "structure": {"cell": {"a": 7.782, "b": 4.198, "c": 16.047}, "sites": [["La", "4c", 0.1396, 0.25, 0.2001], ["Y", "4c", 0.272, 0.25, 0.9567], ["Se", "4c", 0.0099, 0.25, 0.3951], ["Se", "4c", 0.1526, 0.25, 0.7846], ["Se", "4c", 0.3742, 0.25, 0.5602]], "relaxed_in": "r²SCAN+rVV10", "starting_structure": "a calculated one from the Alexandria database"}, "values": {"refractive_index_at_long_wavelengths": 2.8, "electronic_permittivity": 7.84, "refractive_index_at_589_nm": 3.13, "refractive_index_at_589_nm_by_polarisation": {"along a": 3.08, "along b": 3.14, "along c": 3.18}, "birefringence_at_long_wavelengths": 0.04, "birefringence_at_589_nm": 0.095, "abbe_number": null, "onset_of_direct_absorption_at_1_per_μm_eV": 1.98, "onset_above_band_gap_eV": 0.79, "onset_of_direct_absorption_at_10_per_μm_eV": 2.68, "direct_absorption_at_589_nm_per_μm": 1.4, "efficiency_of_an_ideal_solar_cell_0.5_μm_thick_by_direct_absorption_percent": 15.6}, "ground_state": {"method": "r²SCAN+rVV10", "program": "dft", "energy_above_hull_meV_per_atom": 3, "magnetic_order": "none"}, "notes_on_the_results": {"notes": ["Every transition is moved up by 0.33 eV, which makes the least direct gap 1.22 eV, as in HSE06. The band gap in HSE06 is 1.19 eV, and without phonons nothing is absorbed between the two.", "The transition across r²SCAN+rVV10's least direct gap, at Γ, is forbidden or nearly so: its Kane energy 2|p|²/m is under 0.01 eV. The first transition at that point whose mean Kane energy is 1 eV or more lies 1.83 eV higher.", "Direct absorption that is under 1 per μm, but can still matter in a thick piece, begins at the least direct gap of 1.22 eV.", "Some polarisation reaches 1 per μm at 1.62 eV, and at 2.15 eV all of them do, a spread of 0.53 eV. By axis, it is first reached at 1.74 eV along a, 2.15 eV along b and 1.62 eV along c. In between, the strongest absorption falls back to 1.5 per μm, at 1.91 eV.", "Up to 8 eV, the mean ε₂, smoothed by 0.1 eV, has a peak of 12 at 5.5 eV.", "Light of 589 nm lies above the direct gap, so the index there is the real part of a complex one, which we haven't tested and which can change fast with the wavelength. The mean index rises by 0.3115 from 656 to 486 nm, for an Abbe number of 6.9, which doesn't count, since the crystal absorbs at or near those wavelengths.", "Sunlight (AM1.5G) offers 40.7 mA/cm² above the band gap of 1.19 eV, of which a film 500 nm thick on a mirror, with no reflection at its front, absorbs 19.4. With only the radiative loss of a perfect absorber with that gap, a film's efficiency would be 15.6%.", "Spin–orbit coupling, which is left out, narrows the band gap by 0.07 eV, and may move the onsets by as much.", "The remaining notes are on the crystal's structure and ground state.", "At its size, the gap in r²SCAN+rVV10 is typically 20 to 40% too narrow, by our tests, and can be under half the real one."]}, "run_times": {"this_property": ["HSE06 single point with band energies (20 atoms, 30 k-points, bands at 4 k-points): 36 s on 32 vCPUs (AMD EPYC).", "r²SCAN+rVV10 single point with independent-particle optics (20 atoms, 72 k-points, 303 bands, k·p interpolation between the k-points): 72 s on 16 vCPUs (AMD EPYC).", "r²SCAN+rVV10 single point with independent-particle optics (20 atoms, 72 k-points, 1 k-point for the optics, 99 empty bands): 31 s on 16 vCPUs (AMD EPYC).", "Together these used 47 vCPU-minutes."]}}